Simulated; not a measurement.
{"series": "Permittivity and gap: rutile TiO₂ with n times 2 Ga for Ti and 1 Mo for Ti, in the lowest arrangement found, stress-free", "what_changes": "the share", "about": "These values are gathered from the members' own records, and the series may have further members that aren't given here. A pair of members is compared in the methods that have both. The methods disagree on it if two put it in opposite orders, each by more than any stated margin, and it's otherwise too close to tell if one is within that margin. Signs are counted likewise. A percentage is null where the mean size is within the margin. Agreement between methods doesn't show that they're right.", "quantities": [{"quantity": "1000 over the mean static permittivity", "methods_and_checks": [{"for": ["n = 0"], "about": "DFT in VASP at 0 K, in small ordered cells, from structures that the learned potential PET-MAD proposed. Each functional has its own relaxations. A ferroelectric cell's permittivity is that of one frozen domain. So a dopant or strain that makes it more polar can lower it here, and yet raise it at room temperature, by bringing the Curie point nearer. No such permittivity has a check against measurements. Of the checks against measurements that bear on such cells, r²SCAN+rVV10 passed 1 and missed 2, as the members' records say. Undoped rutile TiO₂ is much too soft here. Its permittivity in r²SCAN+rVV10 is about 270 along a and 440 along c, against a measured 90 and 167 at room temperature, and 115 and 251 at 4 K (Samara and Peercy). So it probably turns polar too readily with strain or dopants. In PBEsol even the stress-free crystal distorts, by its vibration at (½, ½, ¼), which the real one doesn't."}, {"for": ["n = 1 in 16 formula units, Ti₁₃Ga₂MoO₃₂", "n = 1 in 8 formula units, Ti₅Ga₂MoO₁₆"], "about": "DFT in VASP at 0 K, in small ordered cells, from structures that the learned potential PET-MAD proposed. Each functional has its own relaxations. A ferroelectric cell's permittivity is that of one frozen domain. So a dopant or strain that makes it more polar can lower it here, and yet raise it at room temperature, by bringing the Curie point nearer. No such permittivity has a check against measurements. Of the checks against measurements that bear on such cells, r²SCAN+rVV10 passed 1 and missed 3, as the members' records say. It missed the check of changes with doping and alloying. A doped cell is one arrangement in one shape of cell, either of which can decide the sign of a change. Undoped rutile TiO₂ is much too soft here. Its permittivity in r²SCAN+rVV10 is about 270 along a and 440 along c, against a measured 90 and 167 at room temperature, and 115 and 251 at 4 K (Samara and Peercy). So it probably turns polar too readily with strain or dopants. In PBEsol even the stress-free crystal distorts, by its vibration at (½, ½, ¼), which the real one doesn't."}], "members": [{"member": "n = 0", "note": "Its own record lists a doubt.", "r²SCAN+rVV10": 3.1, "PBEsol": 2.1}, {"member": "n = 1 in 16 formula units, Ti₁₃Ga₂MoO₃₂", "note": "By formal charges, its ions' shifts give a polarisation in µC/cm² of 5.7 in r²SCAN+rVV10, 7.1 in PBEsol and 2.8 in the LDA. Its own record lists a doubt.", "r²SCAN+rVV10": 4.8, "PBEsol": 3.0}, {"member": "n = 1 in 8 formula units, Ti₅Ga₂MoO₁₆", "note": "As the cell repeats, its added Mo and Ga atoms form endless rows of sites under 4.7 Å apart. By formal charges, its ions' shifts give a polarisation in µC/cm² of 12.8 in r²SCAN+rVV10, 12.7 in PBEsol and 10.9 in the LDA. Its own record lists a doubt.", "r²SCAN+rVV10": 13.6, "PBEsol": 10.3}], "agreement": {"margin": 0.4, "all methods": {"on_each_member's_sign": {"agree": 3, "disagree": 0}, "on_each_pair's_order": {"agree": 2, "disagree": 1}}, "PBEsol against r²SCAN+rVV10": {"on_each_member's_sign": {"agree": 3, "disagree": 0}, "on_each_pair's_order": {"agree": 3, "disagree": 0}, "mean_difference": -2.03, "mean_absolute_difference_as_percent_of_the_mean_size": 28.4, "mean_absolute_difference_in_changes_between_members_as_percent_of_their_mean_size": 21.9}}}, {"quantity": "the permittivity between fields of ±1 MV/cm along the most polarisable axis", "methods_and_checks": [{"for": ["n = 0"], "about": "DFT in VASP at 0 K, in small ordered cells, from structures that the learned potential PET-MAD proposed. Each functional has its own relaxations. Of the checks against measurements that bear on such cells, r²SCAN+rVV10 passed none and missed 1, as the members' records say."}, {"for": ["n = 1 in 16 formula units, Ti₁₃Ga₂MoO₃₂", "n = 1 in 8 formula units, Ti₅Ga₂MoO₁₆"], "about": "DFT in VASP at 0 K, in small ordered cells, from structures that the learned potential PET-MAD proposed. Each functional has its own relaxations. Of the checks against measurements that bear on such cells, r²SCAN+rVV10 passed none and missed 1, as the members' records say. A doped cell is one arrangement in one shape of cell, either of which can decide the sign of a change."}], "members": [{"member": "n = 0", "note": "Its own record lists a doubt.", "r²SCAN+rVV10": 304.0, "PBEsol": 415.0}, {"member": "n = 1 in 16 formula units, Ti₁₃Ga₂MoO₃₂", "note": "Its own record lists a doubt.", "r²SCAN+rVV10": 197.0, "PBEsol": 251.0}, {"member": "n = 1 in 8 formula units, Ti₅Ga₂MoO₁₆", "note": "As the cell repeats, its added Mo and Ga atoms form endless rows of sites under 4.7 Å apart. Its own record lists a doubt.", "r²SCAN+rVV10": 75.5, "PBEsol": 89.8}], "agreement": {"margin": 8.2, "all methods": {"on_each_member's_sign": {"agree": 3, "disagree": 0}, "on_each_pair's_order": {"agree": 3, "disagree": 0}}, "PBEsol against r²SCAN+rVV10": {"on_each_member's_sign": {"agree": 3, "disagree": 0}, "on_each_pair's_order": {"agree": 3, "disagree": 0}, "mean_difference": 59.8, "mean_absolute_difference_as_percent_of_the_mean_size": 31.1, "mean_absolute_difference_in_changes_between_members_as_percent_of_their_mean_size": 42.3}}}, {"quantity": "the gap, in eV", "methods_and_checks": [{"for": ["n = 0"], "about": "DFT in VASP at 0 K, in small ordered cells, from structures that the learned potential PET-MAD proposed. Each functional has its own relaxations, but for the hybrids and any G₀W₀, which are on the r²SCAN+rVV10 structures. Of the checks against measurements that bear on such cells, HSE06 passed 1 and missed none, as the members' records say."}, {"for": ["n = 1 in 16 formula units, Ti₁₃Ga₂MoO₃₂", "n = 1 in 8 formula units, Ti₅Ga₂MoO₁₆"], "about": "DFT in VASP at 0 K, in small ordered cells, from structures that the learned potential PET-MAD proposed. Each functional has its own relaxations, but for the hybrids and any G₀W₀, which are on the r²SCAN+rVV10 structures. Of the checks against measurements that bear on such cells, HSE06 passed 1 and missed none, as the members' records say. A doped cell is one arrangement in one shape of cell, either of which can decide the sign of a change."}], "members": [{"member": "n = 0", "note": "Its own record lists a doubt.", "r²SCAN+rVV10": 2.21, "PBEsol": 1.87, "HSE06": 3.4, "dielectric-dependent hybrid": 3.0, "G₀W₀": 3.56}, {"member": "n = 1 in 16 formula units, Ti₁₃Ga₂MoO₃₂", "note": "Its own record lists a doubt.", "r²SCAN+rVV10": 1.99, "PBEsol": 1.69, "HSE06": 2.99, "dielectric-dependent hybrid": 2.8}, {"member": "n = 1 in 8 formula units, Ti₅Ga₂MoO₁₆", "note": "As the cell repeats, its added Mo and Ga atoms form endless rows of sites under 4.7 Å apart. Its own record lists a doubt.", "r²SCAN+rVV10": 2.01, "PBEsol": 1.72, "HSE06": 3.06, "dielectric-dependent hybrid": 2.97}], "agreement": {"margin": 0.02, "all methods": {"on_each_member's_sign": {"agree": 3, "disagree": 0}, "on_each_pair's_order": {"agree": 2, "disagree": 1}}, "PBEsol against r²SCAN+rVV10": {"on_each_member's_sign": {"agree": 3, "disagree": 0}, "on_each_pair's_order": {"agree": 2, "disagree": 0, "too_close_to_tell": 1}, "mean_difference": -0.31, "mean_absolute_difference_as_percent_of_the_mean_size": 15.0, "mean_absolute_difference_in_changes_between_members_as_percent_of_their_mean_size": 22.7}, "HSE06 against r²SCAN+rVV10": {"on_each_member's_sign": {"agree": 3, "disagree": 0}, "on_each_pair's_order": {"agree": 2, "disagree": 0, "too_close_to_tell": 1}, "mean_difference": 1.08, "mean_absolute_difference_as_percent_of_the_mean_size": 52.2, "mean_absolute_difference_in_changes_between_members_as_percent_of_their_mean_size": 86.4}, "dielectric-dependent hybrid against r²SCAN+rVV10": {"on_each_member's_sign": {"agree": 3, "disagree": 0}, "on_each_pair's_order": {"agree": 2, "disagree": 0, "too_close_to_tell": 1}, "mean_difference": 0.853, "mean_absolute_difference_as_percent_of_the_mean_size": 41.2, "mean_absolute_difference_in_changes_between_members_as_percent_of_their_mean_size": 77.3}}}]}